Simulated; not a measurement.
{"series": "Ions by the loss of Me from SiMeX3, in the gas", "what_changes": "the ligand X", "about": "These values are gathered from the members' own records, and the series may have further members that aren't given here. A pair of members is compared in the methods that have both. The methods disagree on it if two put it in opposite orders, each by more than any stated margin, and it's otherwise too close to tell if one is within that margin. Signs are counted likewise. A percentage is null where the mean size is within the margin. Agreement between methods doesn't show that they're right.", "quantities": [{"quantity": "the threshold at 0 K of dissociative attachment, with the electron on what is lost, in eV", "methods_and_checks": ["A threshold is the least energy that an electron has to bring for the parts at rest, with no barrier or resonance calculated, and a negative one means that the step gives out energy. Single points in PySCF, in a triple-zeta basis with diffuse functions (quadruple zeta for CCSD(T)), on ωB97X-D3(BJ) structures, with a shared spin–orbit shift and, unless the value is vertical, zero-point energy. A member may never have been made. Each ion has the lowest form that any start reached. Other isomers weren't searched for, and may lie lower. Thresholds of attachment aren't checked against measurements."], "members": [{"member": "e⁻ + SiH3Me → SiH3 + CH3⁻ (X = H)", "ωB97M-V": 3.76, "PBE0-D3(BJ)": 3.71, "r²SCAN-D4": 3.58, "B2GP-PLYP-D3(BJ)": 3.73, "CCSD(T)": 3.68}, {"member": "e⁻ + SiMeF3 → SiF3 + CH3⁻ (X = F)", "ωB97M-V": 4.39, "PBE0-D3(BJ)": 4.3, "r²SCAN-D4": 4.18, "B2GP-PLYP-D3(BJ)": 4.32, "CCSD(T)": 4.32}, {"member": "e⁻ + SiMeCl3 → SiCl3 + CH3⁻ (X = Cl)", "ωB97M-V": 4.03, "PBE0-D3(BJ)": 3.94, "r²SCAN-D4": 3.8, "B2GP-PLYP-D3(BJ)": 3.97, "CCSD(T)": 3.97}, {"member": "e⁻ + SiMeBr3 → SiBr3 + CH3⁻ (X = Br)", "ωB97M-V": 3.85, "PBE0-D3(BJ)": 3.77, "r²SCAN-D4": 3.63, "B2GP-PLYP-D3(BJ)": 3.8, "CCSD(T)": 3.8}, {"member": "e⁻ + SiMeI3 → SiI3 + CH3⁻ (X = I)", "ωB97M-V": 3.65, "PBE0-D3(BJ)": 3.56, "r²SCAN-D4": 3.41, "B2GP-PLYP-D3(BJ)": 3.57, "CCSD(T)": 3.56}, {"member": "e⁻ + SiMe(NH2)3 → Si(NH2)3 + CH3⁻ (X = NH2, amido)", "ωB97M-V": 4.04, "PBE0-D3(BJ)": 3.92, "r²SCAN-D4": 3.8, "B2GP-PLYP-D3(BJ)": 3.98, "CCSD(T)": 3.98}, {"member": "e⁻ + SiMe(NMe2)3 → Si(NMe2)3 + CH3⁻ (X = NMe2, dimethylamido)", "ωB97M-V": 3.99, "PBE0-D3(BJ)": 3.85, "r²SCAN-D4": 3.69, "B2GP-PLYP-D3(BJ)": 3.9}, {"member": "e⁻ + SiMe(OH)3 → Si(OH)3 + CH3⁻ (X = OH, hydroxo)", "ωB97M-V": 4.16, "PBE0-D3(BJ)": 4.06, "r²SCAN-D4": 3.93, "B2GP-PLYP-D3(BJ)": 4.1, "CCSD(T)": 4.1}, {"member": "e⁻ + SiMe(OMe)3 → Si(OMe)3 + CH3⁻ (X = OMe, methoxo)", "ωB97M-V": 4.18, "PBE0-D3(BJ)": 4.07, "r²SCAN-D4": 3.93, "B2GP-PLYP-D3(BJ)": 4.1, "CCSD(T)": 4.1}, {"member": "e⁻ + SiMe(OEt)3 → Si(OEt)3 + CH3⁻ (X = OEt, ethoxo)", "ωB97M-V": 4.19, "PBE0-D3(BJ)": 4.06, "r²SCAN-D4": 3.92, "B2GP-PLYP-D3(BJ)": 4.09}], "agreement": {"margin": 0.05, "all methods": {"on_each_member's_sign": {"agree": 10, "disagree": 0}, "on_each_pair's_order": {"agree": 38, "disagree": 0, "too_close_to_tell": 7}}, "PBE0-D3(BJ) against ωB97M-V": {"on_each_member's_sign": {"agree": 10, "disagree": 0}, "on_each_pair's_order": {"agree": 39, "disagree": 0, "too_close_to_tell": 6}, "mean_difference": -0.1, "mean_absolute_difference_as_percent_of_the_mean_size": 2.5, "mean_absolute_difference_in_changes_between_members_as_percent_of_their_mean_size": 11.7}, "r²SCAN-D4 against ωB97M-V": {"on_each_member's_sign": {"agree": 10, "disagree": 0}, "on_each_pair's_order": {"agree": 38, "disagree": 0, "too_close_to_tell": 7}, "mean_difference": -0.237, "mean_absolute_difference_as_percent_of_the_mean_size": 5.9, "mean_absolute_difference_in_changes_between_members_as_percent_of_their_mean_size": 14.3}, "B2GP-PLYP-D3(BJ) against ωB97M-V": {"on_each_member's_sign": {"agree": 10, "disagree": 0}, "on_each_pair's_order": {"agree": 39, "disagree": 0, "too_close_to_tell": 6}, "mean_difference": -0.068, "mean_absolute_difference_as_percent_of_the_mean_size": 1.7, "mean_absolute_difference_in_changes_between_members_as_percent_of_their_mean_size": 9.1}, "CCSD(T) against ωB97M-V": {"on_each_member's_sign": {"agree": 8, "disagree": 0}, "on_each_pair's_order": {"agree": 26, "disagree": 0, "too_close_to_tell": 2}, "mean_difference": -0.0687, "mean_absolute_difference_as_percent_of_the_mean_size": 1.7, "mean_absolute_difference_in_changes_between_members_as_percent_of_their_mean_size": 5.5}}}, {"quantity": "the threshold at 0 K of dissociative ionisation, in eV", "methods_and_checks": ["A threshold is the least energy that an electron has to bring for the parts at rest, with no barrier or resonance calculated, and a negative one means that the step gives out energy. Single points in PySCF, in a triple-zeta basis with diffuse functions (quadruple zeta for CCSD(T)), on ωB97X-D3(BJ) structures, with a shared spin–orbit shift and, unless the value is vertical, zero-point energy. A member may never have been made. Each ion has the lowest form that any start reached. Other isomers weren't searched for, and may lie lower. The check that follows covers only the members that are marked as within it. On 16 measured thresholds of dissociative ionisation (of halomethanes, three hydrides and three carbonyls), ωB97M-V is off by a mean of 0.25 eV (2.1%), which passes the limit of 3% that was set beforehand, as do its trends."], "members": [{"member": "e⁻ + SiH3Me → SiH3⁺ + CH3 + 2 e⁻ (X = H)", "ωB97M-V": 11.79, "PBE0-D3(BJ)": 11.85, "r²SCAN-D4": 11.79, "B2GP-PLYP-D3(BJ)": 11.69, "CCSD(T)": 11.82}, {"member": "e⁻ + SiMeF3 → SiF3⁺ + CH3 + 2 e⁻ (X = F)", "ωB97M-V": 13.44, "PBE0-D3(BJ)": 13.46, "r²SCAN-D4": 13.3, "B2GP-PLYP-D3(BJ)": 13.38, "CCSD(T)": 13.45}, {"member": "e⁻ + SiMeCl3 → SiCl3⁺ + CH3 + 2 e⁻ (X = Cl)", "ωB97M-V": 11.83, "PBE0-D3(BJ)": 11.81, "r²SCAN-D4": 11.65, "B2GP-PLYP-D3(BJ)": 11.76, "CCSD(T)": 11.85}, {"member": "e⁻ + SiMeBr3 → SiBr3⁺ + CH3 + 2 e⁻ (X = Br)", "ωB97M-V": 11.44, "PBE0-D3(BJ)": 11.37, "r²SCAN-D4": 11.2, "B2GP-PLYP-D3(BJ)": 11.32, "CCSD(T)": 11.43}, {"member": "e⁻ + SiMeI3 → SiI3⁺ + CH3 + 2 e⁻ (X = I)", "ωB97M-V": 10.92, "PBE0-D3(BJ)": 10.78, "r²SCAN-D4": 10.59, "B2GP-PLYP-D3(BJ)": 10.7, "CCSD(T)": 10.81}, {"member": "e⁻ + SiMe(NH2)3 → Si(NH2)3⁺ + CH3 + 2 e⁻ (X = NH2, amido)", "ωB97M-V": 9.32, "PBE0-D3(BJ)": 9.27, "r²SCAN-D4": 9.13, "B2GP-PLYP-D3(BJ)": 9.23, "CCSD(T)": 9.37}, {"member": "e⁻ + SiMe(NMe2)3 → Si(NMe2)3⁺ + CH3 + 2 e⁻ (X = NMe2, dimethylamido)", "ωB97M-V": 8.82, "PBE0-D3(BJ)": 8.76, "r²SCAN-D4": 8.58, "B2GP-PLYP-D3(BJ)": 8.66}, {"member": "e⁻ + SiMe(OH)3 → Si(OH)3⁺ + CH3 + 2 e⁻ (X = OH, hydroxo)", "ωB97M-V": 10.81, "PBE0-D3(BJ)": 10.8, "r²SCAN-D4": 10.65, "B2GP-PLYP-D3(BJ)": 10.73, "CCSD(T)": 10.85}, {"member": "e⁻ + SiMe(OMe)3 → Si(OMe)3⁺ + CH3 + 2 e⁻ (X = OMe, methoxo)", "ωB97M-V": 10.19, "PBE0-D3(BJ)": 10.16, "r²SCAN-D4": 10.02, "B2GP-PLYP-D3(BJ)": 10.03, "CCSD(T)": 10.18}, {"member": "e⁻ + SiMe(OEt)3 → Si(OEt)3⁺ + CH3 + 2 e⁻ (X = OEt, ethoxo)", "ωB97M-V": 9.92, "PBE0-D3(BJ)": 9.87, "r²SCAN-D4": 9.71, "B2GP-PLYP-D3(BJ)": 9.76}], "agreement": {"margin": 0.05, "all methods": {"on_each_member's_sign": {"agree": 10, "disagree": 0}, "on_each_pair's_order": {"agree": 43, "disagree": 2}}, "PBE0-D3(BJ) against ωB97M-V": {"on_each_member's_sign": {"agree": 10, "disagree": 0}, "on_each_pair's_order": {"agree": 43, "disagree": 0, "too_close_to_tell": 2}, "mean_difference": -0.035, "mean_absolute_difference_as_percent_of_the_mean_size": 0.5, "mean_absolute_difference_in_changes_between_members_as_percent_of_their_mean_size": 3.9}, "r²SCAN-D4 against ωB97M-V": {"on_each_member's_sign": {"agree": 10, "disagree": 0}, "on_each_pair's_order": {"agree": 43, "disagree": 1, "too_close_to_tell": 1}, "mean_difference": -0.186, "mean_absolute_difference_as_percent_of_the_mean_size": 1.7, "mean_absolute_difference_in_changes_between_members_as_percent_of_their_mean_size": 5.8}, "B2GP-PLYP-D3(BJ) against ωB97M-V": {"on_each_member's_sign": {"agree": 10, "disagree": 0}, "on_each_pair's_order": {"agree": 43, "disagree": 0, "too_close_to_tell": 2}, "mean_difference": -0.122, "mean_absolute_difference_as_percent_of_the_mean_size": 1.1, "mean_absolute_difference_in_changes_between_members_as_percent_of_their_mean_size": 3.7}, "CCSD(T) against ωB97M-V": {"on_each_member's_sign": {"agree": 8, "disagree": 0}, "on_each_pair's_order": {"agree": 26, "disagree": 0, "too_close_to_tell": 2}, "mean_difference": 0.0025, "mean_absolute_difference_as_percent_of_the_mean_size": 0.3, "mean_absolute_difference_in_changes_between_members_as_percent_of_their_mean_size": 3.7}}}, {"quantity": "the threshold at 0 K of dissociative attachment, with the electron on what remains, in eV", "methods_and_checks": ["A threshold is the least energy that an electron has to bring for the parts at rest, with no barrier or resonance calculated, and a negative one means that the step gives out energy. Single points in PySCF, in a triple-zeta basis with diffuse functions (quadruple zeta for CCSD(T)), on ωB97X-D3(BJ) structures, with a shared spin–orbit shift and, unless the value is vertical, zero-point energy. A member may never have been made. Each ion has the lowest form that any start reached. Other isomers weren't searched for, and may lie lower. Thresholds of attachment aren't checked against measurements."], "members": [{"member": "e⁻ + SiH3Me → SiH3⁻ + CH3 (X = H)", "ωB97M-V": 2.37, "PBE0-D3(BJ)": 2.32, "r²SCAN-D4": 2.18, "B2GP-PLYP-D3(BJ)": 2.43, "CCSD(T)": 2.36}, {"member": "e⁻ + SiMeF3 → SiF3⁻ + CH3 (X = F)", "ωB97M-V": 1.89, "PBE0-D3(BJ)": 1.93, "r²SCAN-D4": 1.89, "B2GP-PLYP-D3(BJ)": 1.96, "CCSD(T)": 1.99}, {"member": "e⁻ + SiMeCl3 → SiCl3⁻ + CH3 (X = Cl)", "ωB97M-V": 1.05, "PBE0-D3(BJ)": 1.07, "r²SCAN-D4": 0.98, "B2GP-PLYP-D3(BJ)": 1.08, "CCSD(T)": 1.11}, {"member": "e⁻ + SiMeBr3 → SiBr3⁻ + CH3 (X = Br)", "ωB97M-V": 0.7, "PBE0-D3(BJ)": 0.7, "r²SCAN-D4": 0.6, "B2GP-PLYP-D3(BJ)": 0.71, "CCSD(T)": 0.73}, {"member": "e⁻ + SiMeI3 → SiI3⁻ + CH3 (X = I)", "ωB97M-V": 0.35, "PBE0-D3(BJ)": 0.36, "r²SCAN-D4": 0.24, "B2GP-PLYP-D3(BJ)": 0.37, "CCSD(T)": 0.36}, {"member": "e⁻ + SiMe(NH2)3 → Si(NH2)3⁻ + CH3 (X = NH2, amido)", "ωB97M-V": 3.28, "PBE0-D3(BJ)": 3.25, "r²SCAN-D4": 3.12, "B2GP-PLYP-D3(BJ)": 3.26, "CCSD(T)": 3.22}, {"member": "e⁻ + SiMe(NMe2)3 → Si(NMe2)3⁻ + CH3 (X = NMe2, dimethylamido)", "ωB97M-V": 2.91, "PBE0-D3(BJ)": 2.88, "r²SCAN-D4": 2.69, "B2GP-PLYP-D3(BJ)": 2.93}, {"member": "e⁻ + SiMe(OH)3 → Si(OH)3⁻ + CH3 (X = OH, hydroxo)", "ωB97M-V": 2.78, "PBE0-D3(BJ)": 2.79, "r²SCAN-D4": 2.7, "B2GP-PLYP-D3(BJ)": 2.81, "CCSD(T)": 2.79}, {"member": "e⁻ + SiMe(OMe)3 → Si(OMe)3⁻ + CH3 (X = OMe, methoxo)", "ωB97M-V": 2.7, "PBE0-D3(BJ)": 2.69, "r²SCAN-D4": 2.58, "B2GP-PLYP-D3(BJ)": 2.76, "CCSD(T)": 2.72}, {"member": "e⁻ + SiMe(OEt)3 → Si(OEt)3⁻ + CH3 (X = OEt, ethoxo)", "ωB97M-V": 2.65, "PBE0-D3(BJ)": 2.65, "r²SCAN-D4": 2.52, "B2GP-PLYP-D3(BJ)": 2.7}], "agreement": {"margin": 0.05, "all methods": {"on_each_member's_sign": {"agree": 10, "disagree": 0}, "on_each_pair's_order": {"agree": 42, "disagree": 0, "too_close_to_tell": 3}}, "PBE0-D3(BJ) against ωB97M-V": {"on_each_member's_sign": {"agree": 10, "disagree": 0}, "on_each_pair's_order": {"agree": 44, "disagree": 0, "too_close_to_tell": 1}, "mean_difference": -0.004, "mean_absolute_difference_as_percent_of_the_mean_size": 1.0, "mean_absolute_difference_in_changes_between_members_as_percent_of_their_mean_size": 2.7}, "r²SCAN-D4 against ωB97M-V": {"on_each_member's_sign": {"agree": 10, "disagree": 0}, "on_each_pair's_order": {"agree": 43, "disagree": 0, "too_close_to_tell": 2}, "mean_difference": -0.118, "mean_absolute_difference_as_percent_of_the_mean_size": 5.7, "mean_absolute_difference_in_changes_between_members_as_percent_of_their_mean_size": 6.2}, "B2GP-PLYP-D3(BJ) against ωB97M-V": {"on_each_member's_sign": {"agree": 10, "disagree": 0}, "on_each_pair's_order": {"agree": 43, "disagree": 0, "too_close_to_tell": 2}, "mean_difference": 0.033, "mean_absolute_difference_as_percent_of_the_mean_size": 1.8, "mean_absolute_difference_in_changes_between_members_as_percent_of_their_mean_size": 2.7}, "CCSD(T) against ωB97M-V": {"on_each_member's_sign": {"agree": 8, "disagree": 0}, "on_each_pair's_order": {"agree": 28, "disagree": 0}, "mean_difference": 0.02, "mean_absolute_difference_as_percent_of_the_mean_size": 2.0, "mean_absolute_difference_in_changes_between_members_as_percent_of_their_mean_size": 4.2}}}]}